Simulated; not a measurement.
{"formula": "Ti6C2O", "space_group": "P4_2/mnm", "property": "electric field gradients and quadrupole couplings", "method": {"name": "r²SCAN", "program": "dft", "known_error": "In our tests on 74 crystals, 83 quadrupole couplings of various elements lay typically 10% from the measured ones, and within 25% four times in five, though small ones can be far off."}, "notes": ["The gradients are for atoms at rest. Vzz is the tensor's principal value of largest size. A coupling is the size of eQVzz/h, for the isotope's tabulated quadrupole moment Q (Stone, IAEA, INDC(NDS)-0833, 2021). A site's number counts its element's sites in the structure's order."], "caution": "Some of these results are doubtful; see the notes after them.", "values": {"sites": {"Ti1": {"Vzz_1e21_V_per_m2": 4.35, "asymmetry": 0.26, "Vzz_axis": "at right angles to c", "isotope": "49Ti", "quadrupole_coupling_size_MHz": 26.0, "highest_NQR_line_MHz": 5.52}, "Ti2": {"Vzz_1e21_V_per_m2": -7.15, "asymmetry": 0.58, "Vzz_axis": "at 21° to its shortest bond (to C)", "isotope": "49Ti", "quadrupole_coupling_size_MHz": 42.7, "highest_NQR_line_MHz": 8.83}, "C": {"Vzz_1e21_V_per_m2": 0.53, "asymmetry": 0.32}, "O": {"Vzz_1e21_V_per_m2": -0.19, "asymmetry": 0.2, "isotope": "17O", "quadrupole_coupling_size_MHz": 0.115, "highest_NQR_line_MHz": 0.034}}}, "structure": {"cell": {"a": 4.987, "c": 9.24}, "sites": [["Ti", "4f", 0.2987, 0.2987, 0], ["Ti", "8j", 0.296, 0.296, 0.3355], ["C", "4e", 0, 0, 0.3311], ["O", "2a", 0, 0, 0]], "relaxed_in": "r²SCAN", "starting_structure": "a calculated one from the Open Quantum Materials Database"}, "ground_state": {"method": "r²SCAN", "program": "dft", "energy_above_hull_meV_per_atom": 1, "magnetic_order": "none"}, "notes_on_the_results": {"notes": ["At C and O, a coarser mesh of k-points may change the gradient by up to a quarter, or by 0.04 × 10²¹ V/m² where it is small."]}, "run_times": {"this_property": ["r²SCAN single point with electric field gradients (18 atoms, 810 k-points): 11 s on 16 vCPUs (AMD EPYC).", "r²SCAN single point with electric field gradients (18 atoms, 384 k-points): 21 s on 4 vCPUs (AMD EPYC).", "Together these used 4.3 vCPU-minutes."]}}